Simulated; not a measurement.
{"formula": "Cs3Y3PuO8", "space_group": "R-3m", "property": "magnetic ordering temperature, exchange couplings and magnons", "method": {"name": "r²SCAN+U (U = 1 eV on Pu) fit to collinear orders' energies, with a classical Monte Carlo", "program": "The DFT code and UppASD 6.0.2", "known_error": "Our tests had too few crystals with such spins to give its error."}, "notes": ["These values belong to the calculated collinear order, which may well not be the real one, and another order would have others.", "The couplings are from the energies of collinear orders, with the relaxed crystal held. 6 runs were made, in cells of up to 30 atoms. The k-meshes have 18 to 25 points.", "The Curie–Weiss temperature is much rougher than an ordering temperature, and can have the wrong sign where couplings compete.", "With the same couplings, quantum spins S would have mean-field and Curie–Weiss temperatures (S + 1)/S times as large as these classical ones.", "With a U the couplings and magnons may still be too strong. Classical spins order too low, which can hide that in the temperature.", "The remaining notes are on the crystal's structure and ground state.", "With spin–orbit coupling a gap in r²SCAN+U is usually too narrow, so it needn't be nearer the real one than the gap without.", "r²SCAN+U can choose the wrong magnetic order, or give one to a crystal that really has none."], "caution": "Some of these results are doubtful; see the notes after them.", "structure": {"cell": {"a": 7.027, "c": 20.803}, "sites": [["Cs", "9d", 0.5, 0, 0.5], ["Y", "9e", 0.5, 0, 0], ["Pu", "3a", 0, 0, 0], ["O", "6c", 0, 0, 0.28], ["O", "18h", 0.163, 0.837, 0.0517]], "relaxed_in": "r²SCAN+U (U = 1 eV on Pu)", "starting_structure": "a calculated one from the Alexandria database"}, "values": {"curie_temperature_K": null}, "ground_state": {"method": "r²SCAN+U", "program": "dft", "energy_above_hull_meV_per_atom": 17, "magnetic_order": "ferromagnetic", "kind_of_order_is_decided_in_this_method": false}, "notes_on_the_results": {"notes": ["Because of the f moments of Pu, none of the figures below is given as a value.", "They are fitted to E = −Σ J e·e over pairs of unit vectors, so a positive J favours parallel spins. There are 2 couplings, out to 8.0 Å, which take in those of longer bonds. The fit misses the energies by 0.00 meV per spin, where those energies span 0.10 meV per spin. The spins are Pu 4.0 μB, by the orders' net moments. Spin–orbit coupling is left out, and the functional describes the f moments of Pu badly, so what follows may be far from the truth.", "The chief couplings in meV, each with the first atom's number of such neighbours: Pu–Pu +0.02 (6 at 7.03 Å), −0.01 (6 at 8.03 Å).", "All of one atom's couplings add up to: Pu +0.07 meV.", "Cooled in UppASD, the model ends in another collinear order, 0.04 meV per spin below this order. That gain is 55.8% of the cooled state's energy. In that state the Pu–Pu pairs at 8.03 Å that are parallel in this order have a mean cosine of −1.00.", "In a classical Monte Carlo (UppASD) the cooled state orders at 0.47 K, against 0.60 K in mean field. That state isn't the collinear order that was calculated. The Curie–Weiss temperature is +0.26 K for these classical spins.", "The remaining notes are on the crystal's structure and ground state.", "The ground state's moments on plutonium are the spins alone, without the orbital moments that spin–orbit coupling brings. The real moments on plutonium, and their order, may be quite different, or they may vanish.", "The magnetic order is undecided, since the lowest states are too close to rank with confidence. The spins lie 7.0 Å or more apart and hardly couple, so they would be paramagnetic at all but the lowest temperatures."]}, "run_times": {"this_property": ["r²SCAN+U single point, 4 runs (30 atoms, spin-polarised): from 33 s (24 k-points) to 55 s (18 k-points) on 16 vCPUs (Intel Xeon), summing to 2.8 min.", "r²SCAN+U single point, 2 runs (30 atoms, 25 k-points, spin-polarised): 47 to 73 s each on 4 vCPUs (Intel Xeon).", "UppASD, classical Heisenberg Monte Carlo temperature scan with the model's ground state (1 spin and 6 couplings per cell, supercells of some thousands of spins): 24 s on 16 vCPUs (Intel Xeon).", "Together these used 58 vCPU-minutes."]}}